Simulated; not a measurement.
{"formula": "Zr8C3O2", "space_group": "C2/m", "property": "optical response and colour of a metal", "method": {"name": "r²SCAN", "program": "dft", "known_error": "In our tests on 21 metals, its reflectance near 633 nm missed the measured one by 4 percentage points in the median, but by 19 to 28 in copper, TiN and AuAl₂, and in an earlier test by 38 in VN."}, "notes": ["The spectrum is that of independent particles, without local fields or spin–orbit coupling. The free electrons' damping isn't calculated, but taken as 0.1 eV. The transitions between bands are smeared by 0.1 eV, and their lifetimes, which would smooth peaks and dips, are left out.", "A reflectance is a flat surface's at normal incidence, and the colour is that of its mirror reflection in daylight. They and ε are means over polarisations. The film is free-standing and has that mean ε, and the sunlight is AM1.5G. The sphere is far smaller than the wavelength, and a value for a range is a mean over photon energy.", "The lowest plasmon is taken as the first energy at which ε₁ rises through zero with an ε₂ under 2, or under 5 if that zero is sharp. The strongest peak of energy loss can lie far higher. Over 8 eV ε₁ often grazes zero, so the plasmon can be many eV wide, and another zero could have counted. Its energy hasn't been tested against measurement."], "structure": {"cell": {"a": 10.726, "b": 6.588, "c": 5.671, "beta": 91.16}, "sites": [["Zr", "4i", 0.1186, 0, 0.6732], ["Zr", "4i", 0.3815, 0, 0.3308], ["Zr", "8j", 0.1249, 0.2435, 0.174], ["C", "2a", 0, 0, 0], ["C", "4h", 0, 0.2488, 0.5], ["O", "4i", 0.2604, 0, 0.999]], "relaxed_in": "r²SCAN", "starting_structure": "a calculated one from the Alexandria database"}, "values": {"unscreened_plasma_energy_of_free_electrons_eV": 2.48, "least_unscreened_plasma_energy_over_polarisations_eV": 1.88, "polarisation_of_plasmon_and_onset": "in the direction in which the crystal conducts best", "lowest_plasmon_eV": 15.97, "interband_onset_eV": null, "reflectance_percent": {"450 nm": 40, "550 nm": 44, "633 nm": 46, "650 nm": 47}, "permittivity_at_633_nm": {"ε1": 1.5, "ε2": 14}, "interband_ε2": {"0.5 eV": 59, "0.75 eV": 36, "1 eV": 32, "1.25 eV": 24, "1.5 eV": 19, "2 eV": 14, "3 eV": 11, "5 eV": 8.7}, "colour_CIELAB": {"L*": 72, "a*": 1, "b*": 4, "C*": 4}, "sunlight_absorbed_by_an_opaque_piece_percent": 49, "daylight_through_a_10_nm_film_percent": 33, "width_of_hyperbolic_range_eV": 0.0, "absorption_of_a_small_sphere_in_water_um2_per_um3": {"400 to 700 nm": 17, "700 to 1350 nm": 6.5}, "mean_interband_ε2_from_800_to_2500_nm": 32}, "ground_state": {"method": "r²SCAN", "program": "dft", "energy_above_hull_meV_per_atom": 76, "magnetic_order": "none"}, "notes_on_the_results": {"notes": ["The free electrons' plasma energy is 2.48 eV (3.0 along b, 2.4 at 44° from c and 1.9 at 45° from a). The plasmon is given for light polarised in the direction in which the crystal conducts best. That polarisation's ε₁ first rises through zero at 0.94 eV, but with an ε₂ of 27 that is too damped to count as a plasmon. The lowest zero that is sharp, or has little loss, is the plasmon at 15.97 eV.", "For light polarised in the direction in which the crystal conducts best, the ε₂ of the transitions between bands is already over 1 at 0.3 eV, the lowest energy that is looked at, so no onset is given. A clear window, in which it stays under 1 just above the plasmon, is looked for only where the plasmon lies under 5 eV.", "At 633 nm, by axis, ε is −0.25 + 14i at 31° from c, 2.3 + 15i at 32° from a and 2.4 + 14i along b. Depending on the polarisation, the reflectance runs from 45 to 48%, a contrast of 3 points.", "The absorption of a small sphere of it in water has no strong, clear peak between 0.5 and 5 eV, but rises to 47 μm² per μm³ by 5 eV. The sphere's plasmon needs ε₁ near −3.5 and a small ε₂.", "From 5.03 eV to 6.10 eV, ε₁ is negative for one polarisation and positive for another, and that is the widest of several such stretches. But to count as hyperbolic it has to be larger in size than ε₂ in both, and no such range is 0.05 eV wide. Within that stretch it comes nearest at 5.48 eV, where ε is −0.54 + 7.7i at 16° from c and 0.92 + 8.6i at 15° from a."]}, "run_times": {"this_property": ["r²SCAN single point with independent-particle optics (13 atoms, 300 k-points, 101 empty bands): 24 min on 16 vCPUs (AMD EPYC)."]}}